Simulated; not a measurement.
{"formula": "Ba5(PO4)3F", "space_group": "P6_3/m", "property": "orbital make-up of the electronic states", "method": {"name": "r²SCAN, with Löwdin's projections of the states", "program": "our DFT code", "known_error": "In our tests on 61 crystals, our DFT code and VASP agreed within 0.05 eV on a centre and 1 point on a share nine times in ten, but another choice of orbitals often changes a share by 10 to 60% of itself, and typically moves a centre by 0.1 eV, or by 0.3 for an early metal's d and 0.7 for a metal's p."}, "notes": ["Our DFT code projects the states on free atoms' orbitals, made orthogonal by Löwdin's method, and our own script averages over energy, so counts and shares are approximate.", "A shell's centre is the mean energy of the middle 80% of its filled states, over all its element's atoms, and its marks are the means around their 10% and 90% points. Its count includes its share of the bonds, so a formally empty shell has one too.", "What a shell has below the lowest energy that is counted, as in the 2s bands of N, O and F, is left out, so its count can be short.", "Energies are from the valence-band top, and states are counted down to −12 eV, or −17 for Ba 5p. A shell may have gaps between its marks, so its centre is a mean and needn't be a level. Weight in a distant band can pull a mark far out, and the centre too.", "The shares of the highest filled and the lowest empty state are means over any states that are degenerate with them. Those within 0.3 eV can differ, since a flatter band nearby can outweigh that state.", "The empty d shell of Ba is projected on for the shares, and not for the counts.", "The d shell of Ba is wide enough to take in part of the neighbours' states, so its weight in the filled states can be too high.", "These states are calculated without spin–orbit coupling, which would split Ba 5p.", "The remaining notes are on the crystal's structure and ground state.", "The gap in r²SCAN is typically 20 to 30% too narrow, by our tests."], "caution": "Some of these results are doubtful; see the notes after them.", "values": {"filled_shells": {"Ba 5p": {"electrons_per_atom": 5.9, "centre_eV": -10.06, "lower_mark_eV": -10.3, "upper_mark_eV": -8.6}, "P 3p": {"electrons_per_atom": 1.1, "centre_eV": -4.33, "lower_mark_eV": -4.9, "upper_mark_eV": -3.0}, "O 2p": {"electrons_per_atom": 5.2, "centre_eV": -2.08, "lower_mark_eV": -5.2, "upper_mark_eV": -0.2}, "F 2p": {"electrons_per_atom": 5.8, "centre_eV": -2.51, "lower_mark_eV": -2.9, "upper_mark_eV": -2.0}}, "shares_within_0.3_eV_of_the_valence_band_top_percent": {"O 2p": 95, "Ba 5d": 2, "the rest": 2}, "shares_within_0.3_eV_of_the_conduction_band_bottom_percent": {"Ba 5d": 16, "O 2p": 3, "the rest": 82}, "shares_of_the_highest_filled_state_percent": {"O 2p": 96, "Ba 5d": 2, "the rest": 2}, "shares_of_the_lowest_empty_state_percent": {"Ba 5d": 10, "O 2p": 1, "the rest": 88}}, "structure": {"cell": {"a": 10.186, "c": 7.757}, "sites": [["Ba", "4f", "1/3", "2/3", 0.0001], ["Ba", "6h", 0.2597, 0.0193, 0.25], ["P", "6h", 0.0339, 0.6317, 0.25], ["O", "6h", 0.1194, 0.5417, 0.25], ["O", "6h", 0.4797, 0.3406, 0.25], ["O", "12i", 0.0812, 0.734, 0.0881], ["F", "2a", 0, 0, 0.25]], "relaxed_in": "r²SCAN", "starting_structure": "a calculated one from the Alexandria database"}, "ground_state": {"method": "r²SCAN", "program": "our DFT code", "energy_above_hull_meV_per_atom": 0, "magnetic_order": "none"}, "notes_on_the_results": {"notes": ["The highest energy at which Ba 5p holds most of the states is −9.69 eV, and the next band begins 2.80 eV above that.", "The rest of the states lies in shells that aren't named, such as most elements' outer s, or in no orbital, as between the atoms. At the conduction-band bottom it is so large that the named shells are a poor description. Most metals' empty p shells aren't projected on, so their neighbours' counts and shares take in part of that weight."]}, "run_times": {"this_property": ["Our DFT code, r²SCAN single point with density of states, 2 runs (42 atoms, 36 k-points, 7×7×7 k-mesh for the density of states): 66 to 87 s each on 16 vCPUs (AMD EPYC).", "Of these, the runs added for the analysis of the shells (methods run: r²SCAN) used 23 vCPU-minutes.", "Of these, the runs added for the analysis of the band edges (methods run: r²SCAN) used 18 vCPU-minutes.", "A calculation may also rest on runs that weren't added for it."]}}